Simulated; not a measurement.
{"formula": "HfCd", "space_group": "P4/nmm", "property": "optical response and colour of a metal", "method": {"name": "r²SCAN", "program": "dft", "known_error": "In our tests on 21 metals, its reflectance near 633 nm missed the measured one by 4 percentage points in the median, but by 19 to 28 in copper, TiN and AuAl₂, and in an earlier test by 38 in VN."}, "notes": ["The spectrum is that of independent particles, without local fields or spin–orbit coupling. The free electrons' damping isn't calculated, but taken as 0.1 eV. The transitions between bands are smeared by 0.1 eV, and their lifetimes, which would smooth peaks and dips, are left out.", "A reflectance is a flat surface's at normal incidence, and the colour is that of its mirror reflection in daylight. They and ε are means over polarisations. The film is free-standing and has that mean ε, and the sunlight is AM1.5G. The sphere is far smaller than the wavelength, and a value for a range is a mean over photon energy. The dip is the lowest clear local minimum from 390 to 750 nm, and its place is only rough.", "The lowest plasmon is taken as the first energy at which ε₁ rises through zero with an ε₂ under 2, or under 5 if that zero is sharp. The strongest peak of energy loss can lie far higher. Over 8 eV ε₁ often grazes zero, so the plasmon can be many eV wide, and another zero could have counted. Its energy hasn't been tested against measurement."], "structure": {"origin_choice": 2, "cell": {"a": 3.056, "c": 9.123}, "sites": [["Hf", "2c", 0.25, 0.25, 0.1191], ["Cd", "2c", 0.25, 0.25, 0.6218]], "relaxed_in": "r²SCAN", "starting_structure": "a calculated one from the Materials Project"}, "values": {"unscreened_plasma_energy_of_free_electrons_eV": 4.67, "least_unscreened_plasma_energy_over_polarisations_eV": 4.1, "polarisation_of_plasmon_and_onset": "across c", "lowest_plasmon_eV": 13.12, "interband_onset_eV": null, "reflectance_percent": {"450 nm": 57, "550 nm": 52, "633 nm": 60, "650 nm": 60}, "permittivity_at_633_nm": {"ε1": -2.9, "ε2": 27}, "dip_in_reflectance": {"wavelength_nm": 520, "reflectance_percent": 48}, "interband_ε2": {"0.5 eV": 26, "0.75 eV": 35, "1 eV": 33, "1.25 eV": 25, "1.5 eV": 25, "2 eV": 25, "3 eV": 20, "5 eV": 5.5}, "plasmonic_quality_−ε1/ε2_at_633_nm": 0.11, "colour_CIELAB": {"L*": 78, "a*": 8, "b*": -2, "C*": 8}, "sunlight_absorbed_by_an_opaque_piece_percent": 42, "daylight_through_a_10_nm_film_percent": 23, "width_of_hyperbolic_range_eV": 0.0, "absorption_of_a_small_sphere_in_water_um2_per_um3": {"400 to 700 nm": 12, "700 to 1350 nm": 4.9}, "mean_interband_ε2_from_800_to_2500_nm": 30}, "ground_state": {"method": "r²SCAN", "program": "dft", "energy_above_hull_meV_per_atom": 0, "magnetic_order": "none"}, "notes_on_the_results": {"notes": ["The free electrons' plasma energy is 4.67 eV (4.9 across c and 4.1 along c). The plasmon is given for light polarised across c, where the crystal conducts best. That polarisation's ε₁ first rises through zero at 1.34 eV, but with an ε₂ of 25 that is too damped to count as a plasmon. The lowest zero that is sharp, or has little loss, is the plasmon at 13.12 eV.", "Up to 8 eV, the mean ε₂ of the transitions between bands has local peaks of 37 at 0.8 eV and 22 at 2.7 eV. For light polarised across c, the ε₂ of the transitions between bands is already over 1 at 0.3 eV, the lowest energy that is looked at, so no onset is given. A clear window, in which it stays under 1 just above the plasmon, is looked for only where the plasmon lies under 5 eV.", "At 633 nm, depending on the polarisation, it reflects 57% across c and 66% along c, a contrast of 9 points.", "Between 0.5 and 5 eV, a small sphere of it in water absorbs with its most prominent peak at 2.32 eV, where its cross-section for each volume is 14 μm² per μm³ and ε is 2.3 + 15i for the polarisation that absorbs most. By 5 eV that cross-section has risen further, to 99. The sphere's plasmon needs ε₁ near −3.5 and a small ε₂.", "From 2.16 eV to 2.93 eV, ε₁ is negative for one polarisation and positive for another, and that is the widest of several such stretches. But to count as hyperbolic it has to be larger in size than ε₂ in both, and no such range is 0.05 eV wide. Within that stretch it comes nearest at 2.67 eV, where ε is 6.3 + 23i across c and −5.8 + 21i along c."]}, "run_times": {"this_property": ["r²SCAN single point with independent-particle optics (4 atoms, 726 k-points, 35 empty bands): 13 min on 4 vCPUs (AMD EPYC)."]}}